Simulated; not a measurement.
{"formula": "Er3Cu3Sb4", "space_group": "I-43d", "property": "lattice thermal conductivity", "of": {"temperature_K": 300}, "method": {"name": "the phonons' Boltzmann equation with three-phonon, four-phonon and isotope scattering, and wave-like tunnelling between branches, on forces from r²SCAN", "program": "Our DFT code, phono3py 4.13 and FourPhonon 1.3, with our own scripts for the force constants", "known_error": "In our test of r²SCAN near 300 K on 44 crystals that are bonded in three dimensions, it lay typically 13% above single crystals' measured values and 50% above polycrystals', and one in ten was off by a factor of 2."}, "notes": ["The crystal is taken as perfectly ordered, and any mixing of its elements on one kind of site, as in a solid solution, would usually lower the conductivity, and greatly if their masses differ widely.", "The conductivity is a mean over directions, for the perfect lattice as it is at 0 K, whether or not that survives to this temperature.", "The force constants were fitted to the forces in 50 randomly displaced supercells, with Born charges found by perturbation theory in our DFT code with r²SCAN.", "The strongest bonds set the cubic forces' share, which says little of a loosely held atom.", "The carriers' medians are weighted by the heat that each mode carries, and that of the free path needn't be the product of the other two. These medians follow whichever modes still carry the heat, so more scattering can raise them.", "Branches are counted from the lowest at each wavevector.", "The phonons' mesh has 343 wavevectors, and a listed mode's share of the heat is that of all its equivalent wavevectors together. The modes nearest Γ also stand for the longer waves that the mesh misses, so their shares, and those of the lowest frequencies, depend on the mesh.", "Tunnelling between branches is in the conductivity, and is left out of the shares of the heat and of the medians.", "The 4f levels of Er, which scatter phonons and hold heat in a real crystal, are left out.", "Wavevectors q are in the reciprocal axes of the conventional cell.", "Our tests of these vibrations against measurement had no crystal with a partly filled 4f shell in the core.", "The values leave out spin–orbit coupling.", "The remaining notes are on the crystal's structure and ground state.", "Er is calculated as trivalent, with its 4f electrons held in the core, so their moment and levels are left out. Its PAW file is pslibrary's, regenerated with an added f projector that was set by agreement with VASP.", "With spin–orbit coupling a gap in r²SCAN is usually too narrow, so it needn't be nearer the real one than the gap without.", "The ground state's values with spin–orbit coupling are our DFT code's without it, plus the changes that VASP finds in r²SCAN, since our DFT code can't add it with our PAW files that hold 4f electrons in the core."], "caution": "The crystal's structure or ground state is in some doubt; see the notes after the results.", "structure": {"cell": {"a": 9.489}, "sites": [["Er", "12a", 0.375, 0, 0.25], ["Cu", "12b", 0.875, 0, 0.25], ["Sb", "16c", 0.0788, 0.0788, 0.0788]], "relaxed_in": "r²SCAN", "starting_structure": "a calculated one from the Materials Project"}, "values": {"conductivity_W_per_m_K": 2.0, "isotopically_pure_conductivity_W_per_m_K": 2.0, "conductivity_in_100_nm_grains_W_per_m_K": 1.4, "frequency_below_which_heat_is_carried_in_100_nm_grains_cm-1": {"50%": 45, "90%": 124}, "percent_of_heat_by_the_lowest_three_branches_in_100_nm_grains": 64, "lattice_thermal_diffusivity_mm2_per_s": 1.1, "isochoric_heat_capacity_MJ_per_m3_K": 1.87, "heat_carriers": {"median_free_path_nm": 33, "median_speed_km_per_s": 2.2, "median_lifetime_ps": 16, "percent_of_heat_capacity_that_carries_half_the_heat": 0.51}, "frequency_below_which_heat_is_carried_cm-1": {"50%": 33, "90%": 108}, "percent_of_heat_by_frequency_cm-1": {"0 to 20": 22, "20 to 40": 33, "40 to 60": 22, "60 to 80": 5, "80 to 100": 6, "100 to 120": 4, "120 to 140": 5, "over 140": 2}, "percent_of_heat_by_branch": {"1": 25, "2": 25, "3": 26, "4": 2, "5": 0, "6": 0, "7 to 60": 23}, "modes_that_carry_the_most_heat": [{"branch": 3, "at": "q = (1/7, 1/7, 0)", "equivalent_wavevectors": 12, "frequency_cm-1": 29, "speed_km_per_s": 4.0, "lifetime_ps": 27, "percent_of_heat": 14.4}, {"branch": 1, "at": "q = (1/7, 1/7, 0)", "equivalent_wavevectors": 12, "frequency_cm-1": 17, "speed_km_per_s": 2.4, "lifetime_ps": 59, "percent_of_heat": 11.3}, {"branch": 2, "at": "q = (1/7, 1/7, 0)", "equivalent_wavevectors": 12, "frequency_cm-1": 17, "speed_km_per_s": 2.4, "lifetime_ps": 54, "percent_of_heat": 10.5}, {"branch": 3, "at": "q = (2/7, 1/7, 1/7)", "equivalent_wavevectors": 24, "frequency_cm-1": 49, "speed_km_per_s": 3.5, "lifetime_ps": 9.5, "percent_of_heat": 5.8}, {"branch": 2, "at": "q = (2/7, 1/7, 1/7)", "equivalent_wavevectors": 24, "frequency_cm-1": 29, "speed_km_per_s": 2.1, "lifetime_ps": 19, "percent_of_heat": 4.5}, {"branch": 1, "at": "q = (2/7, 1/7, 1/7)", "equivalent_wavevectors": 24, "frequency_cm-1": 29, "speed_km_per_s": 2.1, "lifetime_ps": 16, "percent_of_heat": 3.6}, {"branch": 3, "at": "q = (2/7, 0, 0)", "equivalent_wavevectors": 6, "frequency_cm-1": 41, "speed_km_per_s": 3.8, "lifetime_ps": 18, "percent_of_heat": 3.6}, {"branch": 2, "at": "q = (3/7, 2/7, 1/7)", "equivalent_wavevectors": 48, "frequency_cm-1": 42, "speed_km_per_s": 1.7, "lifetime_ps": 9.3, "percent_of_heat": 2.4}], "heat_capacity_weighted_anharmonic_linewidth_percent_of_frequency": 1.4, "cubic_forces_at_classical_thermal_displacements_percent_of_harmonic": 18, "four_phonon_percent_of_heat_carrying_phonons_scattering": 5, "tunnelling_percent_of_conductivity": 10}, "ground_state": {"method": "r²SCAN", "program": "our DFT code", "energy_above_hull_meV_per_atom": 0, "magnetic_order_without_4f_moments": "none"}, "notes_on_the_results": {"notes": ["The conductivity would be 5% higher without four-phonon scattering, and unchanged in the relaxation-time approximation.", "Our own correction for the longest sound waves, which phono3py's mesh samples poorly, gives 17% of the conductivity.", "The grains' walls are taken to scatter every phonon. The conductivity in grains includes 0.20 W/(m K) of tunnelling, which was calculated again with the walls' scattering added to the modes' widths.", "Tunnelling isn't calculated again for the mean values without four-phonon scattering and with one isotope of each element, but is held at 0.20 W/(m K).", "By the fitted force constants, the lowest optical mode at Γ is 62 cm⁻¹, with 83% of its kinetic energy on Er and 13% on Sb; and the lowest mode of the waves that double the cell, at N, is 50 cm⁻¹, moving the atoms mostly across the wavevector, with 61% of its kinetic energy on Er, 26% on Sb and 14% on Cu. A mode can be low because its atoms are heavy, so these shares needn't show which atom is held most loosely.", "A separate calculation of its harmonic spectrum, by frozen waves, found no imaginary mode at its own wavevectors.", "The remaining notes are on the crystal's structure and ground state.", "The ground state's band edges weren't searched for again with spin–orbit coupling, so its gap with that may be too wide.", "Without spin–orbit coupling, a narrow gap in r²SCAN of a compound of Sb, Te, Hg or Tl can be too wide as well as too narrow."]}, "run_times": {"this_property": ["Drawing of randomly displaced supercells: 1 s on 4 vCPUs (AMD EPYC).", "Our DFT code, r²SCAN single point, 54 runs: from 33 s (80 atoms, 2×2×2 k-mesh) to 4.8 min (100 atoms, 36 k-points) on 16 vCPUs, summing to 80 min.", "Our DFT code, r²SCAN DFPT permittivity and Born charges with their ground state (20 atoms, 5×5×5 k-mesh, 10×10×10 k-mesh for the field's response in a reduced basis): 8.6 min on 16 vCPUs (AMD EPYC).", "phono3py and FourPhonon, phonon Boltzmann transport with three-phonon scattering and randomly sampled four-phonon processes, after a fit of force constants to given forces (20 atoms, 343 three-phonon q-points): 98 s on 16 vCPUs (Intel Xeon).", "Together these used 24 vCPU-hours."]}}